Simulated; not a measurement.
{"formula": "CoNi2Cu", "space_group": "R3m", "property": "relaxed structure and formation energy", "method": {"name": "r²SCAN", "program": "dft", "known_error": "On magnetic metals in our tests, it missed measured formation enthalpies by 0.08 eV per atom and volumes by 2% on average. Its competing phases and elements may have used any of our builds. Put on one zero, their energies agreed within 0.13 meV per atom in nine of ten, but about one magnetic run in fifty ended in another state."}, "notes": ["A learned potential took the relaxation's first steps, and DFT finished it. No distortion of lower symmetry was looked for, except any that an order of spins or orbitals brings, so the crystal may be unstable against one.", "The hull is built from a list of measured and predicted phases of these elements, in the same method. Most of those were relaxed by a learned potential and then loosely by DFT, which in a few left the potential's cell as it was.", "In our tests the cohesive energies of 22 transition metals missed by 0.4 eV per atom on average, and a compound carries its elements' errors in proportion.", "The states at the Fermi level are averaged over about 0.1 eV.", "A label such as Ni1 counts that element's sites, in the structure's order.", "The formation energy is relative to ferromagnetic fcc Co (lower in r²SCAN than its usual form), ferromagnetic fcc Ni and fcc Cu.", "r²SCAN puts the magnetic metals Cr, Fe and Co too low in energy beside many of their compounds, so one that has been made can seem unstable, most of all where that element is among its competing phases. In our tests, the formation energies of CoSb, Co₂P, Zr₂Co, HfCo₂, FeGe, FeSi and Cr₃Si lay about 0.1 to 0.2 eV per atom above measured ones, but those of Pt's alloys with Cr or Fe (CrPt₃, FePt, FePt₃ and Fe₃Pt) lay about as far below.", "r²SCAN can give a metal moments that are too large, or that the real one lacks, and can choose the wrong order."], "caution": "Some of these results are doubtful; see the notes after them.", "structure": {"cell": {"a": 2.468, "c": 24.548}, "sites": [["Co", "3a", 0, 0, 0], ["Ni", "3a", 0, 0, 0.4149], ["Ni", "3a", 0, 0, 0.585], ["Cu", "3a", 0, 0, 0.1668]], "relaxed_in": "r²SCAN", "before_relaxation": {"source": "a calculated one from the Alexandria database", "space_group": "R3m", "cell": {"a": 2.499, "c": 24.724}, "sites": [["Co", "3a", 0, 0, 0], ["Ni", "3a", 0, 0, 0.4147], ["Ni", "3a", 0, 0, 0.5852], ["Cu", "3a", 0, 0, 0.1667]]}}, "values": {"formation_energy_eV_per_atom": 0.032, "energy_above_hull_meV_per_atom": 45, "cohesive_energy_eV_per_atom": 4.45, "band_gap_eV": 0.0, "states_at_fermi_level_per_eV_per_atom": 0.84, "unenhanced_sommerfeld_coefficient_mJ_per_K2_per_mol_of_atoms": 1.99, "density_g_per_cm3": 9.23, "volume_Å3_per_atom": 10.79, "magnetic_order": "ferromagnetic", "kind_of_order_is_decided_in_this_method": false, "net_moment_μB_per_formula_unit": 3.21, "dimensions_of_bonding": 3, "is_polar": true, "nearest_neighbours_Å": {"Co–Ni": 2.46, "Cu–Cu": 2.47}, "neighbours": {"Co": "6 Ni at 2.46 Å and 6 Co at 2.47 Å [cuboctahedron]", "Ni1": "3 Co at 2.46 Å, 6 Ni at 2.47 Å and 3 Cu at 2.53 Å [anticuboctahedron]", "Ni2": "3 Co at 2.46 Å, 6 Ni at 2.47 Å and 3 Cu at 2.52 Å [cuboctahedron]", "Cu": "6 Cu at 2.47 Å and 6 Ni (3 at 2.52 and 3 at 2.53 Å) [anticuboctahedron]"}, "lowest_mixture_of_other_formulas": [{"formula": "CoNi", "space_group": "Pmma", "share_of_atoms": 0.429, "formation_energy_eV_per_atom": -0.024, "structure_is_from": "our own calculations"}, {"formula": "CoNi8", "space_group": "I4/mmm", "share_of_atoms": 0.321, "formation_energy_eV_per_atom": -0.007, "structure_is_from": "Alexandria"}, {"formula": "Cu", "share_of_atoms": 0.25}], "energy_above_that_mixture_meV_per_atom": 45}, "notes_on_the_results": {"notes": ["Another structure of this formula, one from Alexandria in space group R-3m, lies 7 meV per atom below the crystal. That structure has a formation energy of 0.026 eV per atom and 10.8 Å³ per atom, and is listed with 4 atoms in its primitive cell. On its own mesh of k-points, that structure's gap is zero in r²SCAN.", "The magnetic order is undecided, since the lowest states are too close to rank with confidence."]}, "run_times": {"relaxation_and_ground_state": ["The learned potential PET-OMat, first guess at the structure, which DFT may not use (4 atoms): 6 s on 4 vCPUs (AMD EPYC).", "r²SCAN single point, 18 runs: from 8 s (4 atoms, 256 k-points, spin-polarised) to 1.8 min (8 atoms, 392 k-points, spin-polarised, light settings) on 4 vCPUs (Intel Xeon), summing to 15 min.", "r²SCAN single point, 4 runs (spin-polarised): from 30 s (8 atoms, 2,700 k-points) to 95 s (16 atoms, 640 k-points) on 16 vCPUs (Intel Xeon), summing to 3.8 min.", "r²SCAN relaxation (4 atoms, 1,024 k-points, spin-polarised, 6 steps): 35 s on 4 vCPUs (Intel Xeon).", "r²SCAN relaxation, 6 runs (spin-polarised): from 20 s (8 atoms, 2,700 k-points, 4 steps) to 54 s (16 atoms, 640 k-points, 5 steps) on 16 vCPUs, summing to 4.2 min.", "r²SCAN single point (8 atoms, 392 k-points, spin-polarised, light settings): 2.8 min on 4 vCPUs (Intel Xeon).", "r²SCAN single point with band energies (4 atoms, 5,400 k-points, bands at 525 k-points, spin-polarised): 43 s on 16 vCPUs (Intel Xeon).", "Together these used 3.5 vCPU-hours."]}}